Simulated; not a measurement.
{"property": "core-level binding energies and their shifts (XPS)", "surface": "bare Ta(110)", "species": "O2 (oxygen), after a reaction on the surface. It is split into 2 × O (bonded to the surface's Ta). Within the adsorbate 1 O–O bond opened.", "structure_from": "r²SCAN+rVV10 in our DFT code relaxed it, after a search with a learned potential. That search was for the whole adsorbate and met this product on the way, so other products may lie lower, and the barrier to it wasn't calculated. In that functional it lies at -10.84 eV from the clean slab and the free adsorbate.", "series": ["Core levels of the products of the adsorption of light diatomic gases on bare Ta(110), changing the molecule", "Core levels of the products of the adsorption of oxidants on bare Ta(110), changing the oxidant", "Core levels of the products of the adsorption of O2 on the close-packed faces of bare metals, changing the metal"], "slab": "The slab was cut from the bulk crystal, with 4 atomic layers. The lowest 2 are held at the bulk's places. Here its cell has 64 Ta and 2 O in all, on 1.23 nm², which makes 0.81 of the added species per nm².", "definition": "A binding energy is the energy that takes one electron out of that atom's core shell, with the other electrons relaxed and the nuclei held, as in the main line of an X-ray photoelectron spectrum (XPS). It counts from the Fermi level. For a shift from a gas, the clean face's work function is added. A shift is this line less the other, so that a positive one is a higher binding energy. Its initial-state part is the change in the depth of the shell's Kohn–Sham level without a hole, and its final-state part is the rest, which is negative where the hole is better screened. Satellites, multiplets and vibrations are left out.", "method": "Plane-wave PAW DFT in VASP 6.6.1, in r²SCAN, RPBE and PBEsol, all on that one structure, with a cutoff of 450 eV, real-space projectors, Gaussian smearing of 0.15 eV, a shifted 3×3 mesh, and the Coulomb kernel cut off across the vacuum. The PAW files are Ta_pv and O. Each energy is the difference of two self-consistent total energies, with and without the hole (ΔSCF). The hole is spherical and has no spin, and the rest of the core is frozen. The runs have no spin. The electron goes to the Fermi level. Our own classical correction, for a charge and its mirror image with the calculated dipole, takes out the repulsion of the hole's periodic images. Charges are Bader's, from critic2, and count the hole's own. They're only a rough guide to a shift, since a hole makes its atom's basin swell, and the border between two atoms of one element moves easily. So a species' gain of Bader electrons overstates what the hole draws from the slab, most of all where its atom is bonded to the surface. A bond here is a distance within about 0.4 Å of the sum of two covalent radii.", "scale": "The calculation gives only differences, so each functional is made to match one measured line of each element, which no shift depends on: O 1s at 539.9 eV in H2O gas (as given by Ozaki et al., 2016); Ta 4f7/2 at 21.6 eV from the Fermi level in tantalum (as given by the X-Ray Data Booklet).", "known_errors": "Our lab check was on faces of metals, clean and with atoms or small molecules. r²SCAN missed 19 measured shifts of the substrate's own top atoms by 0.07 eV on average, or 20% of their mean size (RPBE by 0.06 eV and PBEsol by 0.06 eV), and by 0.1 at most, and had the right sign in 15 of the 15 of 0.2 eV or more. It missed 34 binding energies by 0.20 eV on average, or 0.05% (RPBE by 0.26 eV and PBEsol by 0.27 eV), and by 0.7 at most. In a change of those from one species or surface to another it missed by 0.29 eV, or 23% of the changes' mean size. That met our own marks. On the molecules by which we chose the PAW files, r²SCAN's shifts differed on average from those of all-electron PySCF, whose whole core relaxes, by 0.03 eV for O (2%; 8 molecules; 0.05 eV in the final-state part alone) and 0.19 eV for Ta (6%; 3 molecules; 0.07 eV in the final-state part alone). In tests on Al, Cu or Ru, a line moved by 0.02 eV on average and 0.07 at most with the holes twice as far apart, at the same coverage (6 holes, in PBEsol); by 0.01 eV on average and 0.02 at most with a finer k-mesh (6 holes, in PBEsol); by 0.04 eV on average and 0.14 at most with a cutoff of 600 eV and exact projectors (6 holes, in r²SCAN). At the top of a tall species the holes' distance moved one by 0.11 eV. No thicker slab of a metal was tested. No shift of a surface species from a free molecule was checked against measurements, and such a one also has the error of the face's vacuum level. The lines are for this coverage, and include the field of the species in the other cells. In three PBEsol tests outside metals, a quarter of the coverage moved a line by 0.14 to 0.37 eV, or 14 to 27% of the species' change to the vacuum level. A line also depends on its structure: bonds 0.02 Å shorter moved one molecule's Hf 4f by 0.22 eV.", "substrate": {"about": "Its own lines are of a hole in a supercell of 64 atoms of the bulk crystal, at the slab's calculated lattice. The scales' crystals have lattices of their own, so even a pure metal's line can differ a little from the one that sets its scale.", "binding_energy_eV": {"Ta 4f7/2": {"r²SCAN": 21.57, "RPBE": 21.57, "PBEsol": 21.57}}, "clean_face's_work_function_eV": {"r²SCAN": 4.89, "RPBE": 4.66, "PBEsol": 4.88}, "work_function_with_the_species_in_r²SCAN_eV": 4.74}, "lines": [{"line": "O 1s", "atom": "O1", "which_is": "O, bonded to 3 Ta of the surface", "atoms_like_it_with_itself": 2, "bond_lengths_ang": {"surface Ta": [2.02, 2.02, 2.07]}, "height_over_the_clean_face's_outermost_heavy_atom_ang": 1.1, "binding_energy_eV": {"r²SCAN": 530.59, "RPBE": 530.62, "PBEsol": 530.81}, "shifts": [{"from": "free H2O's O bonded to 2 H", "eV": {"r²SCAN": -4.42, "RPBE": -4.62, "PBEsol": -4.21}, "initial-state_part_in_r²SCAN_eV": 1.34, "final-state_part_in_r²SCAN_eV": -5.76}], "in_r²SCAN": {"bader_charge_without_and_with_the_hole_e": [-1.23, -0.8], "species'_gain_of_bader_electrons_with_the_hole": 0.58, "correction_for_the_hole's_images_already_included_eV": 0.0}}, {"line": "Ta 4f7/2", "atom": "Ta2", "which_is": "surface Ta bonded to 10 Ta, and to 2 O of the species", "atoms_like_it_with_itself": 1, "bond_lengths_ang": {"Ta": "2.83 to 3.48", "species O": [2.02, 2.07]}, "height_over_the_clean_face's_outermost_heavy_atom_ang": 0.1, "binding_energy_eV": {"r²SCAN": 22.74, "RPBE": 22.64, "PBEsol": 22.62}, "shifts": [{"from": "the substrate's own line", "eV": {"r²SCAN": 1.17, "RPBE": 1.07, "PBEsol": 1.05}, "initial-state_part_in_r²SCAN_eV": 1.23, "final-state_part_in_r²SCAN_eV": -0.06}], "in_r²SCAN": {"bader_charge_without_and_with_the_hole_e": [0.78, 0.11], "correction_for_the_hole's_images_already_included_eV": 0.0}}, {"line": "Ta 4f7/2", "atom": "Ta3", "which_is": "surface Ta bonded to 10 Ta, and to O of the species", "atoms_like_it_with_itself": 4, "bond_lengths_ang": {"Ta": "2.81 to 3.34", "species O": [2.04]}, "height_over_the_clean_face's_outermost_heavy_atom_ang": 0.1, "binding_energy_eV": {"r²SCAN": 22.32, "RPBE": 22.27, "PBEsol": 22.27}, "shifts": [{"from": "the substrate's own line", "eV": {"r²SCAN": 0.76, "RPBE": 0.71, "PBEsol": 0.71}, "initial-state_part_in_r²SCAN_eV": 0.85, "final-state_part_in_r²SCAN_eV": -0.09}], "in_r²SCAN": {"bader_charge_without_and_with_the_hole_e": [0.31, -0.35], "range_of_the_like_atoms'_initial-state_shifts_from_this_one_eV": [-0.09, 0.03], "correction_for_the_hole's_images_already_included_eV": 0.0}}], "agreement_of_the_functionals": {"shifts_whose_sign_they_agree_on": 3, "shifts_whose_sign_they_disagree_on": 0, "their_mean_span": "0.19 eV, or 9% of the shifts' mean size"}, "clean_face's_top_atoms'_binding_energies_in_r²SCAN_eV": ["Ta bonded to 10 Ta, 0.0 Å deep: 21.91", "Ta bonded to 14 Ta, 2.2 Å deep: 21.58"], "structure": {"about": "In Å, with z along the outward normal. The atoms with lines are numbered, and the rest of the species and the slab's nearest atoms follow.", "cell_ang": [[11.41, 0.0, 0.0], [-3.803, 10.757, 0.0], [0.0, 0.0, 19.0]], "atoms": ["O1 0.00 0.00 0.00", "Ta2 -0.43 -1.70 -1.01", "Ta3 0.65 -4.46 -1.06", "O 1.05 -2.76 -0.02", "Ta 1.51 0.81 -1.07", "Ta 2.56 -1.94 -1.09", "Ta -1.46 1.02 -1.05", "Ta 1.61 -3.21 -3.39", "Ta 1.57 -7.12 -1.10", "Ta -3.26 -1.84 -1.13", "Ta 0.65 -0.53 -3.38", "Ta -2.20 -4.53 -1.16", "Ta -0.30 -5.90 -3.38", "Ta -1.24 -3.20 -3.35", "Ta 3.61 -4.62 -1.17", "Ta -2.20 -0.51 -3.32", "Ta 2.56 -5.90 -3.38", "Ta -1.26 -7.21 -1.13"]}, "run_times": ["the ground state of a slab in VASP, in PBEsol and then RPBE and then r²SCAN (66 atoms): 1,657 s on 16 vCPUs (Intel Xeon).", "a core hole of a slab in VASP, in PBEsol and then RPBE and then r²SCAN, 3 runs (66 atoms): 1,503 to 2,350 s each on 16 vCPUs (AMD EPYC, Intel Xeon)."]}